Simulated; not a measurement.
{"formula": "La3Rh2Ge4", "space_group": "C2/m", "property": "optical response and colour of a metal", "method": {"name": "r²SCAN", "program": "dft", "known_error": "In our tests on 21 metals, its reflectance near 633 nm missed the measured one by 4 percentage points in the median, but by 19 to 28 in copper, TiN and AuAl₂, and in an earlier test by 38 in VN."}, "notes": ["The spectrum is that of independent particles, without local fields or spin–orbit coupling. The free electrons' damping isn't calculated, but taken as 0.1 eV. The transitions between bands are smeared by 0.1 eV, and their lifetimes, which would smooth peaks and dips, are left out.", "A reflectance is a flat surface's at normal incidence, and the colour is that of its mirror reflection in daylight. They and ε are means over polarisations. The film is free-standing and has that mean ε, and the sunlight is AM1.5G. The sphere is far smaller than the wavelength, and a value for a range is a mean over photon energy.", "r²SCAN misplaces the f levels of La, so the transitions from or to them are unreliable.", "The lowest plasmon is taken as the first energy at which ε₁ rises through zero with an ε₂ under 2, or under 5 if that zero is sharp. The strongest peak of energy loss can lie far higher. Over 8 eV ε₁ often grazes zero, so the plasmon can be many eV wide, and another zero could have counted. Its energy hasn't been tested against measurement."], "values": {"unscreened_plasma_energy_of_free_electrons_eV": 2.75, "least_unscreened_plasma_energy_over_polarisations_eV": 2.07, "polarisation_of_plasmon_and_onset": "in the direction in which the crystal conducts best", "lowest_plasmon_eV": 14.38, "interband_onset_eV": null, "reflectance_percent": {"450 nm": 44, "550 nm": 47, "633 nm": 51, "650 nm": 52}, "permittivity_at_633_nm": {"ε1": 0.52, "ε2": 17}, "interband_ε2": {"0.5 eV": 44, "0.75 eV": 32, "1 eV": 32, "1.25 eV": 28, "1.5 eV": 22, "2 eV": 16, "3 eV": 13, "5 eV": 8.9}, "colour_CIELAB": {"L*": 74, "a*": 2, "b*": 3, "C*": 4}, "sunlight_absorbed_by_an_opaque_piece_percent": 48, "daylight_through_a_10_nm_film_percent": 30, "width_of_hyperbolic_range_eV": 0.0, "absorption_of_a_small_sphere_in_water_um2_per_um3": {"400 to 700 nm": 16, "700 to 1350 nm": 5.3}, "mean_interband_ε2_from_800_to_2500_nm": 31}, "structure": {"cell": {"a": 11.634, "b": 4.315, "c": 8.501, "beta": 109.71}, "sites": [["La", "2a", 0, 0, 0], ["La", "4i", 0.3869, 0, 0.313], ["Rh", "4i", 0.3012, 0, 0.6352], ["Ge", "4i", 0.108, 0, 0.3927], ["Ge", "4i", 0.2861, 0, 0.9245]], "relaxed_in": "r²SCAN", "starting_structure": "a calculated one, made by putting other elements into a structure from the Materials Project or the Crystallography Open Database and relaxing it with the learned potential PET-OMat"}, "ground_state": {"method": "r²SCAN", "program": "dft", "energy_above_hull_meV_per_atom": 31, "magnetic_order": "none"}, "notes_on_the_results": {"notes": ["The free electrons' plasma energy is 2.75 eV (3.1 along b, 2.9 at 16° from a and 2.1 at 36° from c). The plasmon is given for light polarised in the direction in which the crystal conducts best. That polarisation's ε₁ first rises through zero at 0.70 eV, but with an ε₂ of 30 that is too damped to count as a plasmon. The lowest zero that is sharp, or has little loss, is the plasmon at 14.38 eV.", "For light polarised in the direction in which the crystal conducts best, the ε₂ of the transitions between bands is already over 1 at 0.3 eV, the lowest energy that is looked at, so no onset is given. A clear window, in which it stays under 1 just above the plasmon, is looked for only where the plasmon lies under 5 eV.", "At 633 nm, by axis, ε is −3.4 + 17i at 33° from c, −0.14 + 19i along b and 5.0 + 16i at 53° from a. Depending on the polarisation, the reflectance runs from 45 to 54%, a contrast of 9 points.", "The absorption of a small sphere of it in water has no strong, clear peak between 0.5 and 5 eV, but rises to 57 μm² per μm³ by 5 eV. The sphere's plasmon needs ε₁ near −3.5 and a small ε₂.", "From 1.21 eV to 2.70 eV, ε₁ is negative for one polarisation and positive for another, and that is the widest of several such stretches. But to count as hyperbolic it has to be larger in size than ε₂ in both, and no such range is 0.05 eV wide. Within that stretch it comes nearest at 1.80 eV, where ε is −5.0 + 19i at 33° from c and 5.6 + 16i at 53° from a."]}, "run_times": {"this_property": ["r²SCAN single point with independent-particle optics (9 atoms, 288 k-points, 166 bands, k·p interpolation between the k-points): 3.2 min on 4 vCPUs (Intel Xeon)."]}}